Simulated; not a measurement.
{"formula": "CaWO4", "space_group": "I4_1/a", "property": "the elastic constants, and the bulk, shear and Young's moduli, in a hybrid", "method": {"name": "small strains in a hybrid, starting from the crystal as relaxed in r²SCAN0", "program": "dft", "run_in": "r²SCAN0", "as_run": ["The DFT code strained the relaxed crystal in r²SCAN0. Its stresses are corrected for a coarse k-mesh by runs of r²SCAN."], "in_general": "The crystal is strained slightly along each independent direction, in the hybrid that relaxed it and its own magnetic order. Each cell's atoms are relaxed on a coarse k-mesh, and r²SCAN's change of stress on a fine one corrects for that, except in a magnetic or correlated insulator, or where a strain nearly closes r²SCAN's gap. The moduli are Hill's means at 0 K. The DFT code relaxes the crystal and each strained cell's atoms, and gives the stresses. Our own scripts combine them and fit the constants."}, "notes": ["The DFT code strained the relaxed crystal in r²SCAN0. Its stresses are corrected for a coarse k-mesh by runs of r²SCAN."], "values": {"bulk_modulus_in_GPa": 87, "shear_modulus_in_GPa": 40, "Young's_modulus_in_GPa": 104}, "structure": {"origin_choice": 2, "cell": {"a": 5.222, "c": 11.285}, "sites": [["Ca", "4a", 0, 0.25, 0.125], ["W", "4b", 0, 0.25, 0.625], ["O", "16f", 0.1533, 0.01, 0.7107]], "relaxed_in": "r²SCAN0", "starting_structure": "a measured one from the Crystallography Open Database"}, "notes_on_the_results": {"notes": ["Elastic constants in GPa (atoms relaxed under strains of about 1%, x along a and y in the plane of a and b): C₁₁ = 158, C₁₂ = 68.3, C₁₃ = 48.1, C₃₃ = 140, C₄₄ = 35.6, C₆₆ = 44.4, C₁₆ = −20.0.", "A polycrystal, by Hill's mean: bulk modulus 86.6 GPa, shear modulus 40.2 GPa, Young's modulus 104 GPa, Poisson's ratio 0.30.", "Held at the hybrid's lattice and not its own, and with its atoms relaxed, r²SCAN gives a bulk modulus of 90.1 GPa and a shear modulus of 39.3 GPa."]}, "run_times": {"this_calculation": ["r²SCAN relaxation in a fixed cell for the elastic constants (12 atoms, 128 k-points, 5 steps): 22 s on 4 vCPUs (AMD EPYC).", "r²SCAN relaxation in a fixed cell for the elastic constants, 4 runs (12 atoms, 128 k-points): from 14 s to 29 s (both of those: 6 steps) on 16 vCPUs, summing to 77 s.", "r²SCAN0 relaxation in a fixed cell for the elastic constants, 4 runs (12 atoms, 3×3×3 k-mesh): from 32 s (2 steps) to 85 s (4 steps) on 16 vCPUs, summing to 4.3 min.", "r²SCAN single point for the elastic constants, 8 runs (12 atoms): from 3 s (3×3×3 k-mesh) to 9 s (128 k-points) on 4 vCPUs, summing to 45 s.", "Together these used 94 vCPU-minutes."]}}